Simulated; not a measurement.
{"formula": "UO2Br2·3H2O", "space_group": "P2_1/c", "property": "relaxed structure and formation energy", "method": {"name": "r²SCAN+rVV10", "program": "dft", "known_error": "On molecular and organic crystals with hydrogen in our tests, none with a Hubbard U, it put 14 formation energies 0.1 eV per atom below their measured enthalpies, and made volumes 5% too small, on average. Its competing phases and elements may have used any of our builds. Put on one zero, their energies agreed within 0.13 meV per atom in nine of ten, but about one magnetic run in fifty ended in another state."}, "notes": ["DFT took every step of the relaxation. No distortion of lower symmetry was looked for, except any that an order of spins or orbitals brings, so the crystal may be unstable against one.", "The values with spin–orbit coupling rest on a further run, with no atom moved. All the others leave it out. With Pa to Cm we haven't tested the coupling's effect on the formation energy against measurement, and it can differ much between functionals and between programs.", "The hull is built from a list of measured and predicted phases of these elements, in the same method. Most of those were relaxed by a learned potential and then loosely by DFT, which in a few left the potential's cell as it was.", "In our tests the cohesive energies of Th to Cm missed by up to 1 eV per atom.", "The formation energy leaves out zero-point energy, which matters with so much hydrogen.", "The cohesive energy is relative to free atoms, and not to free molecules.", "A label such as O1 counts that element's sites, in the structure's order.", "Uranium has no stable isotope, so this crystal is radioactive.", "Where empty 5f levels set the gap, that in r²SCAN+rVV10 can be far narrower than a hybrid functional's, and we haven't tested it against measurement.", "With spin–orbit coupling a gap in r²SCAN+rVV10 is usually too narrow, so it needn't be nearer the real one than the gap without."], "structure": {"cell": {"a": 9.506, "b": 6.407, "c": 12.786, "beta": 91.19}, "sites": [["U", "4e", 0.244, 0.087, 0.4197], ["O", "4e", 0.0912, 0.2355, 0.4421], ["O", "4e", 0.1423, 0.7635, 0.9166], ["O", "4e", 0.2038, 0.5589, 0.0949], ["O", "4e", 0.3626, 0.2173, 0.0535], ["O", "4e", 0.4005, 0.5599, 0.9038], ["H", "4e", 0.0466, 0.7001, 0.3948], ["H", "4e", 0.2039, 0.6343, 0.383], ["H", "4e", 0.1642, 0.6964, 0.1072], ["H", "4e", 0.2523, 0.516, 0.1596], ["H", "4e", 0.3126, 0.1403, 0.1077], ["H", "4e", 0.4535, 0.2365, 0.5822], ["Br", "4e", 0.1369, 0.0185, 0.2071], ["Br", "4e", 0.3731, 0.0703, 0.8102]], "relaxed_in": "r²SCAN+rVV10", "before_relaxation": {"source": "a calculated one from the Materials Project", "space_group": "P2_1/c", "cell": {"a": 9.937, "b": 6.708, "c": 12.888, "beta": 91.39}, "sites": [["U", "4e", 0.2492, 0.0845, 0.4204], ["O", "4e", 0.0991, 0.2283, 0.4467], ["O", "4e", 0.1178, 0.7358, 0.9197], ["O", "4e", 0.2184, 0.5708, 0.0952], ["O", "4e", 0.3648, 0.2309, 0.0555], ["O", "4e", 0.3997, 0.5617, 0.9033], ["H", "4e", 0.0432, 0.7479, 0.4685], ["H", "4e", 0.0842, 0.7119, 0.3531], ["H", "4e", 0.2033, 0.7111, 0.1149], ["H", "4e", 0.2568, 0.5061, 0.1584], ["H", "4e", 0.3194, 0.1484, 0.108], ["H", "4e", 0.453, 0.2229, 0.5838], ["Br", "4e", 0.1509, 0.0041, 0.2071], ["Br", "4e", 0.3634, 0.0948, 0.8102]]}}, "values": {"formation_energy_eV_per_atom": -1.553, "energy_above_hull_meV_per_atom": 0, "cohesive_energy_eV_per_atom": 4.21, "band_gap_eV": 2.03, "gap_is_direct": true, "least_direct_gap_eV": 2.03, "density_g_per_cm3": 4.13, "volume_Å3_per_atom": 13.9, "magnetic_order": "none", "formation_energy_with_spin_orbit_eV_per_atom": -1.558, "band_gap_with_spin_orbit_eV": 1.74, "least_direct_gap_with_spin_orbit_eV": 1.74, "dimensions_of_bonding": 0, "is_polar": false, "nearest_neighbours_Å": {"O–H": 0.97, "U–O": 1.76, "H–Br": 2.26}, "neighbours": {"U": "5 O (2 at 1.76 to 1.78 and 3 at 2.39 to 2.46 Å, the nearest two 177° apart) and 2 Br at 2.89 and 2.92 Å", "O1 and O5": "1 U at 1.76 to 1.78 Å", "O2, O3 and O4": "2 H at 0.97 to 0.98 Å (106 to 109° apart) and 1 U at 2.39 to 2.46 Å", "H1, H2, H3, H4 and H5": "1 O at 0.97 to 0.98 Å, facing 1 Br at 2.26 to 2.45 Å (O–H···Br 154 to 177°)", "H6": "1 O at 0.98 Å, facing 1 O at 1.80 Å (O–H···O 155°)", "Br1": "1 H at 2.26 Å (bonded to another atom) and 1 U at 2.92 Å", "Br2": "2 H at 2.29 Å (bonded to other atoms) and 1 U at 2.89 Å"}, "lowest_mixture_of_other_formulas": [{"formula": "UO2Br2·2H2O", "space_group": "P2_1/c", "share_of_atoms": 0.688, "formation_energy_eV_per_atom": -1.68, "structure_is_from": "the Materials Project"}, {"formula": "(H3O)Br·3H2O", "space_group": "P2_1", "share_of_atoms": 0.25, "formation_energy_eV_per_atom": -0.999, "structure_is_from": "the Materials Project"}, {"formula": "UO2(OH)2", "space_group": "Cmce", "share_of_atoms": 0.062, "formation_energy_eV_per_atom": -2.317, "structure_is_from": "the Materials Project"}], "energy_above_that_mixture_meV_per_atom": -3}, "measured": ["Measured on UO2Br2(H2O)3 (phase not stated): formation enthalpy -2058 kJ/mol (298.15 K, solution calorimetry).", "Measured on UO2Br2(H2O)3 (phase not stated): formation enthalpy -1.5236 eV/atom (298.15 K, solution calorimetry).", "Measured: volume 14.55 Å³/atom (193 K, diffraction)."], "notes_on_the_results": {"notes": ["The strongest bonds, judged by their lengths, form separate UO₅H₆Br₂ groups, and the shortest contact between those is O–H at 1.80 Å. Between atoms other than H it is O–O at 2.71 Å.", "Started from a learned potential's guess instead, DFT ends with 56 of the 56 atoms over 0.15 Å from the places that are given, by up to 1.10 Å for H, in a cell that is strained by up to 15%. That is 247 meV higher for all 56 atoms together, though on another k-mesh.", "The formation energy is relative to α-U, O₂ molecules, H₂ molecules and solid Br₂.", "No moments survive from a start with parallel spins.", "The band gap is direct, at Γ. The conduction bands are as low at the zone-boundary point k = (0.5, 0, 0), to within 0.01 eV. Here k is in the reciprocal axes of the conventional cell."]}, "run_times": {"relaxation_and_ground_state": ["The learned potential PET-OMat, first guess at the structure, which DFT may not use (56 atoms): 20 s on 4 vCPUs (Intel Xeon).", "r²SCAN+rVV10 single point, 3 runs (56 atoms, 12 k-points): from 7 s to 12 s (spin-polarised) on 16 vCPUs (AMD EPYC), summing to 30 s.", "r²SCAN+rVV10 relaxation, 7 runs (56 atoms): from 32 s (12 k-points, 2 steps) to 8.0 min (12 k-points, 17 steps) on 16 vCPUs, summing to 21 min.", "r²SCAN+rVV10 single point with band energies, 2 runs (56 atoms, 12 k-points): 14 s (bands at 46 k-points) and 15 s (bands at 44 k-points) on 16 vCPUs (AMD EPYC).", "r²SCAN+rVV10+SOC single point with band energies, 2 runs (56 atoms, 12 k-points): 24 s (with a search for the band edges over many further k-points) and 29 s (bands at 12 k-points) on 16 vCPUs (AMD EPYC).", "Together these used 6.1 vCPU-hours."]}}